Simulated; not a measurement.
{"formula": "Ba2Cr5S10", "space_group": "P-1", "property": "band gap", "method": {"name": "HSE06, without phonons or spin–orbit coupling", "program": "dft", "known_error": "In our tests HSE06 left no gap in two magnets that are measured to have one of about 1 eV or more."}, "notes": ["The calculation keeps the crystal's symmetry, so it could miss a gap that needs orbitals or charges to order, or atoms to pair.", "The remaining notes are on the crystal's structure and ground state.", "Without a U, r²SCAN can turn an insulating sulfide or selenide with moments into a metal, as r²SCAN did GaV₄S₈ in our tests, though most such metals had no gap in HSE06 either.", "r²SCAN can give a metal moments that are too large, or that the real one lacks, and can choose the wrong order."], "caution": "The crystal's structure or ground state is in some doubt; see the notes after the results.", "structure": {"cell": {"a": 5.896, "b": 6.819, "c": 17.197, "alpha": 84.54, "beta": 87.45, "gamma": 90.07}, "sites": [["Ba", "2i", 0.1409, 0.1852, 0.2671], ["Ba", "2i", 0.2648, 0.7635, 0.9439], ["Cr", "2i", 0.0626, 0.2864, 0.8456], ["Cr", "2i", 0.2163, 0.3292, 0.6715], ["Cr", "2i", 0.2619, 0.3776, 0.4906], ["Cr", "2i", 0.2725, 0.876, 0.4982], ["Cr", "2i", 0.421, 0.7104, 0.1665], ["S", "2i", 0.0784, 0.1112, 0.573], ["S", "2i", 0.0867, 0.603, 0.5772], ["S", "2i", 0.149, 0.6852, 0.2731], ["S", "2i", 0.1856, 0.481, 0.1077], ["S", "2i", 0.1864, 0.968, 0.1074], ["S", "2i", 0.3169, 0.264, 0.9418], ["S", "2i", 0.3265, 0.0772, 0.7696], ["S", "2i", 0.3278, 0.5322, 0.7697], ["S", "2i", 0.4294, 0.1417, 0.416], ["S", "2i", 0.4443, 0.6485, 0.4172]], "relaxed_in": "r²SCAN", "starting_structure": "a calculated one from the Materials Project"}, "values": {"band_gap_eV": 0.0}, "ground_state": {"method": "r²SCAN", "program": "dft", "energy_above_hull_meV_per_atom": 32, "band_gap_eV": 0.0, "magnetic_order": "antiferromagnetic", "kind_of_order_is_decided_in_this_method": false}, "notes_on_the_results": {"notes": ["The remaining notes are on the crystal's structure and ground state.", "The magnetic order is undecided, since the lowest states are too close to rank with confidence.", "Against the structure on which the magnetic orders were first compared, the lowest one's relaxation strains the crystal by up to 1.2% and shifts atoms by up to 0.09 Å.", "The ground state's Fermi level lies about 0.3 eV below a gap of about 1.0 eV, with 4 holes between them for every 68 atoms."]}, "run_times": {"this_property": ["HSE06 single point with band energies, 2 runs (68 atoms, 4 k-points, bands at 3 k-points, spin-polarised): 65 to 96 min each on 32 vCPUs (AMD EPYC).", "PBEsol+U single point, 6 runs (68 atoms, 4 k-points, spin-polarised): 14 to 38 s each on 16 vCPUs, summing to 2.4 min.", "PBEsol+U search for the lowest filling of the orbitals (68 atoms, 4 k-points, spin-polarised, light settings): 32 s on 16 vCPUs (AMD EPYC).", "Together these used 86 vCPU-hours."]}}